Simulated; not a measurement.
{"formula": "La5Co2Te", "space_group": "I4/mcm", "property": "relaxed structure and formation energy", "method": {"name": "r²SCAN", "program": "dft", "known_error": "On magnetic metals in our tests, it missed measured formation enthalpies by 0.08 eV per atom and volumes by 2% on average. Its competing phases and elements may have used any of our builds. Put on one zero, their energies agreed within 0.13 meV per atom in nine of ten, but about one magnetic run in fifty ended in another state."}, "notes": ["A learned potential took the relaxation's first steps, and DFT finished it. No distortion of lower symmetry was looked for, except any that an order of spins or orbitals brings, so the crystal may be unstable against one.", "The values with spin–orbit coupling rest on a further run, with no atom moved and the spins started along c. All the others leave it out.", "The hull is built from a list of measured and predicted phases of these elements, in the same method. Most of those were relaxed by a learned potential and then loosely by DFT, which in a few left the potential's cell as it was.", "In our tests the cohesive energies of 22 transition metals missed by 0.4 eV per atom on average, and a compound carries its elements' errors in proportion.", "The states at the Fermi level are averaged over about 0.1 eV.", "A label such as La1 counts that element's sites, in the structure's order.", "Our list of phases has no other structure of this formula, so none was compared.", "r²SCAN can give a metal moments that are too large, or that the real one lacks, and can choose the wrong order."], "caution": "Some of these results are doubtful; see the notes after them.", "values": {"formation_energy_eV_per_atom": -0.411, "energy_above_hull_meV_per_atom": 98, "cohesive_energy_eV_per_atom": 4.33, "band_gap_eV": 0.0, "states_at_fermi_level_per_eV_per_atom": 0.82, "unenhanced_sommerfeld_coefficient_mJ_per_K2_per_mol_of_atoms": 1.94, "density_g_per_cm3": 6.95, "volume_Å3_per_atom": 28.09, "magnetic_order": "ferrimagnetic", "kind_of_order_is_decided_in_this_method": false, "net_moment_μB_per_formula_unit": 0.21, "formation_energy_with_spin_orbit_eV_per_atom": -0.411, "band_gap_with_spin_orbit_eV": 0.0, "states_at_fermi_level_with_spin_orbit_per_eV_per_atom": 0.82, "dimensions_of_bonding": 3, "is_polar": false, "nearest_neighbours_Å": {"La–Co": 2.77, "La–Te": 3.47}, "neighbours": {"La1": "4 Co at 2.97 Å, 2 Te at 3.51 Å and 8 La at 3.57 Å", "La2": "3 Co (1 at 2.77 and 2 at 3.16 Å), 7 La at 3.39 to 4.09 Å and 2 Te at 3.47 Å", "Co": "8 La (2 at 2.77, 2 at 2.97 and 4 at 3.16 Å)", "Te": "10 La (8 at 3.47 and 2 at 3.51 Å)"}, "shortest_distances_of_other_pairs_Å": {"Co–Co": 3.82}, "lowest_mixture_of_other_formulas": [{"formula": "La3CoTe", "space_group": "Pnma", "share_of_atoms": 0.625, "formation_energy_eV_per_atom": -0.779, "structure_is_by_analogy": true}, {"formula": "La4Co", "space_group": "I4_1/amd", "share_of_atoms": 0.208, "formation_energy_eV_per_atom": -0.05, "structure_is_from": "Alexandria"}, {"formula": "LaCo", "space_group": "P6_3/mmc", "share_of_atoms": 0.167, "formation_energy_eV_per_atom": -0.07, "structure_is_from": "our own calculations"}], "energy_above_that_mixture_meV_per_atom": 98}, "structure": {"cell": {"a": 8.001, "c": 14.042}, "sites": [["La", "4c", 0, 0, 0], ["La", "16l", 0.1499, 0.6499, 0.1321], ["Co", "8h", 0.3313, 0.8313, 0], ["Te", "4a", 0, 0, 0.25]], "relaxed_in": "r²SCAN", "before_relaxation": {"source": "a calculated one from the Alexandria database", "space_group": "I4/mcm", "cell": {"a": 8.03, "c": 13.789}, "sites": [["La", "4c", 0, 0, 0], ["La", "16l", 0.1544, 0.6544, 0.1322], ["Co", "8h", 0.3506, 0.8506, 0], ["Te", "4a", 0, 0, 0.25]]}}, "notes_on_the_results": {"notes": ["The formation energy is relative to double hcp La, ferromagnetic fcc Co (lower in r²SCAN than its usual form) and trigonal Te.", "The magnetic order is undecided, since the lowest states are too close to rank with confidence."]}, "run_times": {"relaxation_and_ground_state": ["The learned potential PET-OMat, first guess at the structure, which DFT may not use (16 atoms): 8 s on 4 vCPUs (Intel Xeon).", "r²SCAN single point, 2 runs (16 atoms): 24 s (3×3×3 k-mesh, spin-polarised) and 29 s (5×5×5 k-mesh, light settings) on 4 vCPUs.", "r²SCAN single point, 14 runs (spin-polarised): from 14 s (16 atoms, 5×5×5 k-mesh, light settings) to 96 s (64 atoms, 32 k-points, light settings) on 16 vCPUs, summing to 10 min.", "r²SCAN relaxation, 2 runs (spin-polarised, 7 steps): 69 s (32 atoms, 75 k-points) and 88 s (16 atoms, 5×5×5 k-mesh) on 16 vCPUs.", "r²SCAN single point with band energies (16 atoms, 200 k-points, bands at 59 k-points, spin-polarised): 68 s on 16 vCPUs (AMD EPYC).", "r²SCAN single point with density of states (16 atoms, 75 k-points, 600-point k-mesh for the density of states, spin-polarised): 44 s on 16 vCPUs (AMD EPYC).", "r²SCAN+SOC single point with density of states (16 atoms, 75 k-points, 600-point k-mesh for the density of states): 3.3 min on 16 vCPUs (Intel Xeon).", "Together these used 4.9 vCPU-hours."]}}